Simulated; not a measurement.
{"series": "O3* → O2* + O* on Ir(211)", "what_changes": "the layer that covers the face", "about": "These values are gathered from the members' own records, and the series may have further members that aren't given here. A pair of members is compared in the methods that have both. The methods disagree on it if two put it in opposite orders, each by more than any stated margin, and it's otherwise too close to tell if one is within that margin. Signs are counted likewise. A percentage is null where the mean size is within the margin. Agreement between methods doesn't show that they're right.", "quantities": [{"quantity": "the top above the free molecule, in eV", "methods_and_checks": ["Plane-wave PAW DFT. rev-vdW-DF2 made the structures and vibrations, from starts that learned potentials proposed, and r²SCAN+rVV10, optB88-vdW and RPBE are single points on those structures. optB88-vdW is close kin to rev-vdW-DF2, so their agreement shows little. RPBE has no dispersion, so it binds large fragments too weakly, to the slab and to each other. A star marks what is adsorbed. Energies are electronic, with no zero-point energy unless they say so. PET-MAD ran with D3 dispersion. A covered cell keeps its whole layer, and no barrier to getting through that is counted. Against 15 barriers of small molecules on Ru, Rh, Ir and NiAl, derived from measurements (three are those of functionals that match molecular beams, one of them RPBE), the mean absolute error was 0.41 eV (46% of the mean size) in rev-vdW-DF2, 0.50 (55%) in r²SCAN+rVV10, 0.35 (39%) in optB88-vdW and 0.16 (18%) in RPBE. On average rev-vdW-DF2 put the 7 from the gas 0.56 eV (77%) too low, the 5 splittings on the surface 0.29 eV (31%) too low and the 3 recombinations 0.28 eV (22%) too high. In rev-vdW-DF2, 29 differences between them of over 0.2 eV (0.87 on average) were 58% off, and 86% had the right sign. So rev-vdW-DF2 missed our pass mark (0.2 eV and 25%, with differences under 50% off and 85% right in sign). RPBE met it. Trends between faces are barely tested. No measured case had a halogen, a precursor or a large ligand, or was on Mo or a silicide. That check is of clean faces. Among spectators only two values were checked, water's binding among O on Ru and CO's barrier to burning among O on Rh (with 0.44 of a layer, against the measured 0.5), and the mean absolute error was 0.18 eV (20% of the mean size) in rev-vdW-DF2, 0.33 (37%) in r²SCAN+rVV10, 0.18 (21%) in optB88-vdW and 0.27 (30%) in RPBE. These are too few for a pass."], "members": [{"member": "(Cp)*, 3 in the cell, or 1.6 a nm² (Cp is cyclopentadienyl, C5H5)", "note": "On the lowest proposed path DFT found no saddle, and its start relaxed straight to the products. Its own record lists doubts.", "r²SCAN+rVV10": -3.99, "optB88-vdW": -3.71, "RPBE": -2.92}, {"member": "(EtCp)*, 3 in the cell, or 1.6 a nm² (EtCp is ethylcyclopentadienyl, C7H9)", "note": "On the lowest proposed path DFT found no saddle, and its start relaxed straight to the products. Its own record lists doubts.", "r²SCAN+rVV10": -4.07, "optB88-vdW": -3.8, "RPBE": -2.94}, {"member": "(MeCp)*, 3 in the cell, or 1.6 a nm² (MeCp is methylcyclopentadienyl, C6H7)", "note": "On the lowest proposed path DFT found no saddle, and its start relaxed straight to the products. Its own record lists doubts.", "r²SCAN+rVV10": -4.08, "optB88-vdW": -3.81, "RPBE": -3.0}, {"member": "acac*, 3 in the cell, or 1.6 a nm² (acac is acetylacetonate, C5H7O2)", "note": "On the lowest proposed path DFT found no saddle, and its start relaxed straight to the products. Its own record lists doubts. ", "r²SCAN+rVV10": -3.78, "optB88-vdW": -3.54, "RPBE": -2.84}, {"member": "hfac*, 3 in the cell, or 1.6 a nm² (hfac is hexafluoroacetylacetonate, C5HO2F6)", "note": "In DFT a rough band between a minimum of the reactants and one of the products showed no saddle above both, so the top is the highest minimum on it. Its own record lists doubts.", "rev-vdW-DF2": -3.55, "r²SCAN+rVV10": -3.9, "optB88-vdW": -3.62, "RPBE": -2.8}, {"member": "CH2CHCH2*, 2 in the cell, or 1.8 a nm²", "note": "On the lowest proposed path DFT found no saddle, and its start relaxed straight to the products. Its own record lists doubts.", "rev-vdW-DF2": -3.61, "r²SCAN+rVV10": -3.94, "RPBE": -2.78}, {"member": "O*, 10 in the cell, or 9.1 a nm²", "note": "On the lowest proposed path DFT found no saddle, and its start relaxed straight to the products. Its own record lists doubts. ", "r²SCAN+rVV10": -1.41, "optB88-vdW": -1.03, "RPBE": 0.14}]}]}